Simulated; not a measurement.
{"formula": "Rh2CuIn", "space_group": "Fm-3m", "property": "relaxed structure and formation energy", "method": {"name": "r²SCAN", "program": "dft", "known_error": "On alloys and other crystals with few anions or none in our tests, it missed measured formation enthalpies by 0.05 eV per atom and volumes by 1.5% on average. Its competing phases and elements may have used any of our builds. Put on one zero, their energies agreed within 0.13 meV per atom in nine of ten, but about one magnetic run in fifty ended in another state."}, "notes": ["A learned potential took the relaxation's first steps, and DFT finished it. No distortion of lower symmetry was looked for, except any that an order of spins or orbitals brings, so the crystal may be unstable against one.", "The hull is built from a list of measured and predicted phases of these elements, in the same method. Most of those were relaxed by a learned potential and then loosely by DFT, which in a few left the potential's cell as it was.", "In our tests the cohesive energies of 22 transition metals missed by 0.4 eV per atom on average, and a compound carries its elements' errors in proportion.", "The states at the Fermi level are averaged over about 0.1 eV.", "The formation energy is relative to fcc Rh, fcc Cu and tetragonal In.", "Our list of phases has no other structure of this formula, so none was compared."], "values": {"formation_energy_eV_per_atom": -0.215, "energy_above_hull_meV_per_atom": 54, "cohesive_energy_eV_per_atom": 4.51, "band_gap_eV": 0.0, "states_at_fermi_level_per_eV_per_atom": 0.75, "unenhanced_sommerfeld_coefficient_mJ_per_K2_per_mol_of_atoms": 1.77, "density_g_per_cm3": 10.89, "volume_Å3_per_atom": 14.64, "magnetic_order": "none", "dimensions_of_bonding": 3, "is_polar": false, "nearest_neighbours_Å": {"Rh–Cu": 2.67, "Rh–In": 2.67}, "neighbours": {"Rh": "4 Cu at 2.67 Å, 4 In at 2.67 Å and 6 Rh at 3.08 Å", "Cu": "8 Rh at 2.67 Å and 6 In at 3.08 Å", "In": "8 Rh at 2.67 Å and 6 Cu at 3.08 Å"}, "lowest_mixture_of_other_formulas": [{"formula": "Rh6CuIn5", "space_group": "Cmmm", "share_of_atoms": 0.6, "formation_energy_eV_per_atom": -0.448, "structure_is_from": "Alexandria"}, {"formula": "Cu", "share_of_atoms": 0.2}, {"formula": "Rh", "share_of_atoms": 0.2}], "energy_above_that_mixture_meV_per_atom": 54}, "structure": {"cell": {"a": 6.164}, "sites": [["Rh", "8c", 0.25, 0.25, 0.25], ["Cu", "4a", 0, 0, 0], ["In", "4b", 0.5, 0.5, 0.5]], "relaxed_in": "r²SCAN", "before_relaxation": {"source": "a calculated one from the Alexandria database", "space_group": "Fm-3m", "cell": {"a": 6.241}, "sites": [["Rh", "8c", 0.25, 0.25, 0.25], ["Cu", "4a", 0, 0, 0], ["In", "4b", 0.5, 0.5, 0.5]]}}, "notes_on_the_results": {"notes": ["The relaxed crystal is itself among the listed phases, one built by analogy with a form of Rh₂CuGa.", "No lower state came from starting with parallel or opposed spins."]}, "run_times": {"relaxation_and_ground_state": ["The learned potential PET-MAD, first guess at the structure, which DFT may not use (4 atoms): 19 s on 4 vCPUs (AMD EPYC).", "r²SCAN single point, 10 runs: from 5 s (4 atoms, 8×8×8 k-mesh, light settings) to 14 s (8 atoms, 256 k-points, spin-polarised, light settings) on 4 vCPUs (AMD EPYC), summing to 90 s.", "r²SCAN relaxation, 2 runs (4 atoms, 4 steps): 8 s (9×9×9 k-mesh) and 12 s (15×15×15 k-mesh) on 4 vCPUs (AMD EPYC).", "r²SCAN single point with band energies (4 atoms, 9×9×9 k-mesh, bands at 132 k-points): 8 s on 4 vCPUs (AMD EPYC).", "Together these used 9.1 vCPU-minutes."]}}